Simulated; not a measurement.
{"formula": "Zr5Ge2", "space_group": "C2/c", "property": "electric field gradients and quadrupole couplings", "method": {"name": "r²SCAN", "program": "dft", "known_error": "In our tests on 74 crystals, 83 quadrupole couplings of various elements lay typically 10% from the measured ones, and within 25% four times in five, though small ones can be far off."}, "notes": ["The gradients are for atoms at rest. Vzz is the tensor's principal value of largest size. A coupling is the size of eQVzz/h, for the isotope's tabulated quadrupole moment Q (Stone, IAEA, INDC(NDS)-0833, 2021). A site's number counts its element's sites in the structure's order."], "caution": "Some of these results are doubtful; see the notes after them.", "values": {"sites": {"Zr1": {"Vzz_1e21_V_per_m2": 7.5, "asymmetry": 0.05, "isotope": "91Zr", "quadrupole_coupling_size_MHz": 31.9, "highest_NQR_line_MHz": 9.57}, "Zr2": {"Vzz_1e21_V_per_m2": -4.61, "asymmetry": 0.5, "isotope": "91Zr", "quadrupole_coupling_size_MHz": 19.6, "highest_NQR_line_MHz": 5.63}, "Zr3": {"Vzz_1e21_V_per_m2": 7.2, "asymmetry": 0.73, "isotope": "91Zr", "quadrupole_coupling_size_MHz": 30.6, "highest_NQR_line_MHz": 8.47}, "Ge": {"Vzz_1e21_V_per_m2": 5.29, "asymmetry": 0.65, "Vzz_axis": "at 80° to its shortest bond (to Zr)", "isotope": "73Ge", "quadrupole_coupling_size_MHz": 25.1, "highest_NQR_line_MHz": 4.03}}}, "structure": {"cell": {"a": 14.441, "b": 5.586, "c": 7.359, "beta": 95.68}, "sites": [["Zr", "4e", 0, 0.1462, 0.25], ["Zr", "8f", 0.0914, 0.3615, 0.9277], ["Zr", "8f", 0.2286, 0.0821, 0.3181], ["Ge", "8f", 0.1038, 0.1731, 0.5779]], "relaxed_in": "r²SCAN", "starting_structure": "a calculated one from the Alexandria database"}, "ground_state": {"method": "r²SCAN", "program": "dft", "energy_above_hull_meV_per_atom": 107, "magnetic_order": "none"}, "notes_on_the_results": {"notes": ["By Löwdin's projections, Ge's p orbital along the axis of Vzz holds 1.07 electrons, and the two across it 1.10 each on average. These counts move charge from anions to cations, so they compare only between sites with like neighbours, and to about 0.03 electron. In our tests an imbalance of under 0.2 electron followed the gradient poorly.", "At Zr1, Zr2 and Zr3, a coarser mesh of k-points may change the gradient by up to a quarter, or by 0.04 × 10²¹ V/m² where it is small."]}, "run_times": {"this_property": ["r²SCAN single point with electric field gradients, 2 runs (14 atoms): 16 s (320 k-points) and 33 s (756 k-points) on 16 vCPUs (AMD EPYC).", "r²SCAN single point (14 atoms, 320 k-points): 22 s on 16 vCPUs (AMD EPYC).", "Together these used 19 vCPU-minutes."]}}